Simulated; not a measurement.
{"formula": "Eu2Mn5Al12", "space_group": "R-3m", "property": "dilute substitutional solute", "of": {"solute": "Sn"}, "method": {"name": "r²SCAN supercell, relaxed in a fixed cell and corrected for its strain", "program": "dft", "known_error": "In pure non-magnetic metals, plain r²SCAN missed 22 measured heats of solution by 0.13 eV on average and up to 0.5, 32 changes of volume by 0.6 Å³ and up to 3.8, with transition metals' the worst, and 18 bindings with a vacancy by 0.07 eV and up to 0.2, and all three heats at saturation were 0.3 to 0.7 eV too high; no compound was checked; no magnet was checked in this functional."}, "notes": ["An element's sites are numbered in the order in which the structure lists them.", "The remaining notes are on the crystal's structure and ground state.", "r²SCAN puts Eu's filled 4f levels too high, which narrows the gap of a compound of divalent Eu or closes it, and its volume can be 5% too small.", "r²SCAN can give a metal moments that are too large, or that the real one lacks, and can choose the wrong order."], "caution": "The crystal's structure or ground state is in some doubt; see the notes after the results.", "values": {"replaces": "Mn", "site": ["Mn", "6c", 0, 0, 0.0989], "heat_of_solution_from_its_element_eV": 0.32, "chemical_potential_of_the_replaced_atom_for_that_heat_from_its_element_eV": -0.49, "heat_of_solution_at_saturation_eV": 0.92, "change_of_volume_Å3_per_solute_atom": 8.6}, "structure": {"cell": {"a": 9.122, "c": 13.348}, "sites": [["Eu", "6c", 0, 0, 0.3459], ["Mn", "6c", 0, 0, 0.0989], ["Mn", "9d", 0.5, 0, 0.5], ["Al", "18f", 0.285, 0, 0], ["Al", "18h", 0.1574, 0.8426, 0.1827]], "relaxed_in": "r²SCAN", "starting_structure": "a calculated one from the Materials Project"}, "ground_state": {"method": "r²SCAN", "program": "dft", "energy_above_hull_meV_per_atom": 19, "magnetic_order": "ferrimagnetic", "kind_of_order_is_decided_in_this_method": false}, "notes_on_the_results": {"notes": ["One atom of Sn took the place of one of Mn or Al or Eu in a ferrimagnetic supercell of 76 atoms that repeats every 11.4 Å, and the atoms were relaxed in the fixed cell. Each of eight unlike sites was calculated.", "Its heat of solution on Mn1 is 0.32 eV, counted from grey Sn (space group Fd-3m). That is for the growth of the host that favours the solute most, with a chemical potential, counted from the element at 0 K, of −0.49 eV for Mn, in equilibrium with solid Mn₃Al₅ from Alexandria and solid MnAl from the Materials Project. The heat would be 0.39 eV on Al2, 0.56 eV on Al2, 0.74 eV on Al1, 0.81 eV on Mn1, 1.53 eV on Eu, 1.62 eV on Eu and 1.72 eV on Mn2, in the growth that favours each. At saturation the heat on Mn1 is 0.92 eV, with chemical potentials, counted from the elements at 0 K, of −0.61 eV for Sn and −0.49 eV for Mn, in equilibrium with solid EuAl₂ from the Materials Project, solid Mn₃Al₅ from Alexandria, solid MnAl from the Materials Project and solid EuSn from the Materials Project. That heat depends on how stable solid Mn₃Al₅ really is, for which only a predicted structure was used. The higher the heat at saturation, the less dissolves. r²SCAN puts grey tin about 0.1 eV too low beside the metal, which raises a heat that is counted from it.", "With the Sn on Mn1, relaxing moves the nearest atoms: 4 Mn by 0.05 Å outwards on average; 9 Al by 0.08 Å outwards. The Sn ends 0.06 Å off the site, and as nearest neighbours has 4 Mn at 2.73 to 2.75 Å, 9 Al at 2.84 to 3.06 Å and 1 Eu at 3.20 Å. By the cell's stress and the host's bulk modulus, each atom of Sn would swell the crystal by 8.6 Å³, or 51% of a mean atom's volume. The Sn has next to no moment. It changes the crystal's net moment by +3.27 μB.", "On Al2 the Sn would change the volume by +7.8 Å³, and has 3 Mn at 2.70 to 2.94 Å, 6 Al at 2.85 to 2.91 Å and 1 Eu at 3.21 Å. On Al2 it would change the volume by +8.2 Å³, and has 3 Mn at 2.68 to 2.85 Å and 6 Al at 2.87 Å. On Al1 it would change the volume by +8.3 Å³, and has 4 Mn at 2.66 to 3.07 Å and 6 Al at 2.70 to 2.89 Å. On Mn1 it would change the volume by +7.8 Å³, and has 4 Mn at 2.80 Å, 9 Al at 2.83 to 3.04 Å and 1 Eu at 3.22 Å. On Eu it would change the volume by −3.0 Å³, and has 4 Mn at 2.82 to 3.26 Å and 15 Al at 3.02 to 4.02 Å.", "No site between the atoms was calculated. Each cell was relaxed again after the Sn had been pushed 0.3 Å off its place, so that no symmetry could hold it. That gained no more than 0.02 eV. A lower form may still have been missed. Zero-point motion and the entropy of vibrations are left out.", "The remaining notes are on the crystal's structure and ground state.", "The magnetic order is undecided, since the lowest states are too close to rank with confidence.", "In its magnetic order, a distortion shifts atoms by up to 0.08 Å, which is averaged out in the structure that is given."]}, "run_times": {"this_property": ["Choice of a supercell: 3 s on 16 vCPUs (AMD EPYC).", "r²SCAN single point, 11 runs (spin-polarised): from 34 s (19 atoms, 500 k-points) to 19 min (76 atoms, 5×5×5 k-mesh) on 16 vCPUs, summing to 73 min.", "r²SCAN relaxation in a fixed cell, 24 runs (76 atoms, 3×3×3 k-mesh, spin-polarised): from 2.0 min (4 steps) to 9.8 min (6 steps) on 16 vCPUs, summing to 2.0 h.", "Together these used 51 vCPU-hours.", "Its runs, timed or not, include those on the perfect crystal, but not any shared ones behind its elements' energies and its competing phases."]}}